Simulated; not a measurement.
{"formula": "Pd6CuZn5", "space_group": "Cmmm", "property": "plasma frequency and Fermi velocity", "method": {"name": "r²SCAN", "program": "The DFT code and BoltzTraP2 26.3.1", "known_error": "In our tests on 28 metals, its plasma frequencies missed the measured ones by 13% in the median and were mostly too high, most of all in the magnets Fe and FeSn, at 1.7 and 2.6 times the measured."}, "notes": ["BoltzTraP2 interpolated the bands from 551 irreducible k-points. The sums over the Fermi surface are at 300 K, without spin–orbit coupling. The plasma frequency is Drude's, unscreened. All electrons are taken to have one mean free path λ, which isn't calculated. Correlations that make electrons heavier are left out."], "structure": {"cell": {"a": 4.091, "b": 12.274, "c": 6.593}, "sites": [["Pd", "4k", 0, 0, 0.2541], ["Pd", "8n", 0, 0.3328, 0.2485], ["Cu", "2b", 0.5, 0, 0], ["Zn", "2c", 0.5, 0, 0.5], ["Zn", "4i", 0, 0.1621, 0], ["Zn", "4j", 0, 0.1674, 0.5]], "relaxed_in": "r²SCAN", "starting_structure": "a calculated one from the Alexandria database"}, "values": {"plasma_frequency_eV": 6.48, "rms_fermi_velocity_1e5_m_per_s": 10.6, "resistivity_times_mean_free_path_1e-16_ohm_m2": 12.9, "lowest_plasma_frequency_eV": 5.5, "highest_plasma_frequency_eV": 7.84, "resistivity_times_mean_free_path_along_best_axis_1e-16_ohm_m2": 8.96, "resistivity_times_mean_free_path_along_worst_axis_1e-16_ohm_m2": 17.2}, "ground_state": {"method": "r²SCAN", "program": "dft", "energy_above_hull_meV_per_atom": 0, "magnetic_order": "none"}, "notes_on_the_results": {"notes": ["The plasma frequency is 7.84 eV along c, 5.84 along b and 5.50 along a, with a root mean square of 6.48. On their own k-mesh, these sums have 0.20 states per eV and atom at the Fermi level.", "The resistivity times λ is 8.96 × 10⁻¹⁶ Ω m² along c, 16.2 along b and 17.2 along a, with a harmonic mean of 12.9."]}, "run_times": {"this_property": ["r²SCAN single point with band energies, 5 runs (12 atoms, 300 k-points): from 12 s (bands at 228 k-points) to 28 s (bands at 320 k-points) on 16 vCPUs (AMD EPYC), summing to 1.7 min.", "BoltzTraP2, band interpolation and Boltzmann transport, 3 runs (12 atoms, 5 bands): from 10 s (228 irreducible k-points) to 13 s (88 irreducible k-points) on 4 vCPUs (AMD EPYC), summing to 35 s.", "Together these used 30 vCPU-minutes."]}}